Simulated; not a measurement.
{"formula": "PtAlCrO6", "space_group": "P4_2nm", "property": "magnetocrystalline anisotropy and orbital moments", "method": {"name": "r²SCAN with spin–orbit coupling, by second variation with a local stand-in for r²SCAN's exchange–correlation kernel in the spins' response", "program": "dft", "known_error": "On 20 ferromagnetic metals in our tests, given their measured structures and orders, it had the measured easy direction for 15 and the anisotropy constant within a factor of two for 10, but another order can reverse its sign."}, "notes": ["The finest k-mesh has 1,728 points, with 103 empty bands and a smearing of 0.1 eV.", "An element's sites are numbered as they come in the structure.", "The remaining notes are on the crystal's structure and ground state.", "Without a U, r²SCAN can turn an insulating oxide or halide with moments into a metal.", "r²SCAN can give a metal moments that are too large, or that the real one lacks, and can choose the wrong order."], "structure": {"cell": {"a": 4.428, "c": 8.872}, "sites": [["Pt", "2a", 0, 0, 0], ["Al", "2a", 0, 0, 0.3329], ["Cr", "2a", 0, 0, 0.6645], ["O", "4c", 0.1883, 0.1883, 0.499], ["O", "4c", 0.1996, 0.1996, 0.173], ["O", "4c", 0.1983, 0.1983, 0.8255]], "relaxed_in": "r²SCAN", "starting_structure": "a calculated one from the Alexandria database"}, "values": {"anisotropy_constant_MJ_per_m3": null}, "ground_state": {"method": "r²SCAN", "program": "dft", "energy_above_hull_meV_per_atom": 21, "magnetic_order": "ferromagnetic"}, "notes_on_the_results": {"notes": ["None of the figures below is given as a value, since it is an oxide or a halide that comes out as a metal, which is often false and then spoils the anisotropy.", "Spin–orbit coupling is added to the collinear state by second variation. In r²SCAN the spin moments within atomic spheres are Pt −0.17, Cr 1.53, O1 −0.11, O2 −0.10, O3 −0.09 μB. The net spin moment gives μ₀M = 0.13 T.", "The easy axis comes out as c. Spins at right angles to it, along a, cost 0.88 meV per magnetic atom more, so K = 1.61 MJ/m³, to within about 0.13 from the k-points and their smearing.", "Orbital moments within atomic spheres, in second variation, with the spins along c and then along a, and positive where parallel to the atom's spin: Pt 0.037 and 0.024; Cr −0.039 and −0.041; O1 0.012 and 0.006; O2 0.007 and 0.005; O3 0.006 and 0.005 μB."]}, "run_times": {"this_property": ["r²SCAN single point with force-theorem magnetic anisotropy, 2 runs (18 atoms, 216 k-points, spin-polarised): 45 s and 2.7 min (1,728-point k-mesh for the non-self-consistent bands) on 16 vCPUs (AMD EPYC).", "pymatgen, Ewald sums of magnetic dipoles: 1 s on 4 vCPUs (AMD EPYC).", "Together these used 56 vCPU-minutes."]}}